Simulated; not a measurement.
{"material": "amorphous P₀.₈Sc₀.₂O₂.₃ on InP", "family": "amorphous insulators on silicon, germanium and other cubic channels", "design": {"channel": "InP", "host": "P", "guest": "Sc", "share": 0.2, "nitrogen": 0}, "what": "one periodic stack of amorphous P₀.₈Sc₀.₂O₂.₃ and InP(001), with two interfaces", "formula": "In48Sc9O118P77", "method": "A stack is periodic, with two abrupt interfaces on InP(001), and has no native oxide, interlayer, hydrogen or fixed charge. Both of the channel's faces end in In. The insulator has just enough extra anions to take the electrons of the faces' cut bonds. The insulator was melted and quenched between the faces by the learned potential PET-MAD, with every mass set to 25 u, under restraints that keep the channel whole, its back bonds free of anions, the anions apart and the film unpolarised. Then r²SCAN relaxed it for up to about eight steps at one k-point, with the channel's inner planes held, and lined up the two sides by the potentials at their atoms. The insulator's edges are medians over 5 cells of the glass alone, which PET-MAD quenched and r²SCAN relaxed. They are from PBE0 with 1/ε∞ of exact exchange, in one snapshot of PET-MAD's zero-point and 300 K vibrations. The channel's edges are HSE06's at r²SCAN's lattice, with the valence edge raised as spin–orbit coupling raises r²SCAN's. The code is our DFT code, but for the channel's lattice and spin–orbit shift and the glass's ε∞, which are VASP's.", "check_against_measurements": {"summary": "This method failed its check, against internal photoemission from one group on 12 channels and photoemission from seven groups on silicon. Between channels, a change in the insulator's conduction edge over the channel's valence edge was 0.68 eV off (root mean square), where 0.5 was allowed and predicting no change gives 0.70. A change of insulator was 0.69 eV off for electrons, against 0.64, and 0.87 for holes, against 0.92. Without silica, both were about twice as far off as predicting no change. Against internal photoemission, the conduction edges of insulators other than silica lay 0.5 eV too low on silicon, on average, and 0.5 eV too high on germanium. Barriers for holes were 0.7 eV too high on average, and Al₂O₃'s and HfO₂'s on silicon 0.9 to 2.3 eV too high. Nine of the alloy channels weren't compared, SiGe among them. The channel's gap, which the barrier for electrons subtracts, is unchecked, as are the density, the permittivity and the bonds.", "properties": {}}, "caveats": ["The potential feels no long-range field, and it sets where the ions near the interface end up, and so the interface's dipole. Melting eight pairs again in r²SCAN moved their mean barriers by up to 0.7 eV, and the standard errors leave that out.", "A stack has a gap if r²SCAN gives it over 0.3 eV at its one k-point. The others are averaged in, and the mean is unsound if they are the majority.", "By our own rule, a cell is partly crystallised if its cations' strongest Bragg peak is over half a perfect crystal's. Glassy ones have 0.15 to 0.4 of it, and some lie between.", "The hybrid's gaps of these glasses can miss those of real films by about 2 eV either way. Silica's is 9.9 eV against a measured 8.9 (Afanas'ev and Stesmans, 2000)."], "this_stack": {"electron_barrier_ev": 4.912, "hole_barrier_ev": 2.614, "r2scan_gap_at_one_k_point_ev": 0.042}, "mean_of_all_stacks": {"electron_barrier_ev": 4.974, "hole_barrier_ev": 2.552, "percent_with_a_gap": 70.0}, "partly_crystallised": false, "strongest_bragg_peak_of_the_cations": 0.177, "mean_atom_of_the_channel_faces": {"bonds_to_insulator_anions": 2.625, "bonds_to_insulator_cations": 0.062, "bonds_along_the_face": 0.0, "share_with_under_four_bonds": 0.0}, "largest_force_left_ev_angstrom": 0.209, "quench_ps": 13.8, "structure_from_learned_potential": {"lattice_angstrom": [[11.81, 0.0, 0.0], [0.0, 11.81, 0.0], [0.0, 0.0, 38.682]], "sites_fractional": [["In", 0.0003, 0.0012, 0.3925], ["In", 0.2681, 0.2492, 0.3767], ["In", 0.0212, 0.5118, 0.3781], ["In", 0.2668, 0.74, 0.3782], ["In", 0.5166, 0.038, 0.3784], ["In", 0.7532, 0.2673, 0.3844], ["In", 0.4995, 0.4773, 0.3865], ["In", 0.7879, 0.7819, 0.3819], ["P", 0.1297, 0.3724, 0.3407], ["P", 0.3784, 0.122, 0.336], ["P", 0.127, 0.8758, 0.3487], ["P", 0.3965, 0.619, 0.3423], ["P", 0.6237, 0.3733, 0.3417], ["P", 0.8818, 0.1305, 0.3486], ["P", 0.632, 0.8817, 0.3454], ["P", 0.8878, 0.6343, 0.3424], ["In", 0.997, 0.2488, 0.306], ["In", 0.2439, 0.9922, 0.3053], ["In", 0.0091, 0.7586, 0.3053], ["In", 0.2562, 0.5041, 0.3055], ["In", 0.5037, 0.2539, 0.3027], ["In", 0.7574, 0.0071, 0.3076], ["In", 0.509, 0.7578, 0.3058], ["In", 0.7541, 0.5044, 0.3068], ["P", 0.125, 0.125, 0.2671], ["P", 0.375, 0.375, 0.2671], ["P", 0.125, 0.625, 0.2671], ["P", 0.375, 0.875, 0.2671], ["P", 0.625, 0.125, 0.2671], ["P", 0.875, 0.375, 0.2671], ["P", 0.625, 0.625, 0.2671], ["P", 0.875, 0.875, 0.2671], ["In", 0.0, 0.0, 0.229], ["In", 0.25, 0.25, 0.229], ["In", 0.0, 0.5, 0.229], ["In", 0.25, 0.75, 0.229], ["In", 0.5, 0.0, 0.229], ["In", 0.75, 0.25, 0.229], ["In", 0.5, 0.5, 0.229], ["In", 0.75, 0.75, 0.229], ["P", 0.125, 0.375, 0.1908], ["P", 0.375, 0.125, 0.1908], ["P", 0.125, 0.875, 0.1908], ["P", 0.375, 0.625, 0.1908], ["P", 0.625, 0.375, 0.1908], ["P", 0.875, 0.125, 0.1908], ["P", 0.625, 0.875, 0.1908], ["P", 0.875, 0.625, 0.1908], ["In", 0.0, 0.25, 0.1527], ["In", 0.25, 0.0, 0.1527], ["In", 0.0, 0.75, 0.1527], ["In", 0.25, 0.5, 0.1527], ["In", 0.5, 0.25, 0.1527], ["In", 0.75, 0.0, 0.1527], ["In", 0.5, 0.75, 0.1527], ["In", 0.75, 0.5, 0.1527], ["P", 0.125, 0.125, 0.1145], ["P", 0.375, 0.375, 0.1145], ["P", 0.125, 0.625, 0.1145], ["P", 0.375, 0.875, 0.1145], ["P", 0.625, 0.125, 0.1145], ["P", 0.875, 0.375, 0.1145], ["P", 0.625, 0.625, 0.1145], ["P", 0.875, 0.875, 0.1145], ["In", 0.0067, 0.9957, 0.0756], ["In", 0.2529, 0.2437, 0.0755], ["In", 0.9959, 0.5042, 0.0744], ["In", 0.2444, 0.7533, 0.0782], ["In", 0.4939, 0.0101, 0.077], ["In", 0.7528, 0.2477, 0.0766], ["In", 0.5071, 0.4938, 0.0779], ["In", 0.7462, 0.7553, 0.0761], ["P", 0.1245, 0.3686, 0.0375], ["P", 0.3701, 0.1167, 0.0339], ["P", 0.1445, 0.8812, 0.0366], ["P", 0.3727, 0.623, 0.0448], ["P", 0.6405, 0.3838, 0.0398], ["P", 0.8727, 0.1156, 0.0396], ["P", 0.6238, 0.8916, 0.0408], ["P", 0.8755, 0.6395, 0.0366], ["In", 0.0053, 0.2309, 0.0018], ["In", 0.2755, 0.9689, 0.9845], ["In", 0.0073, 0.7684, 1.0], ["In", 0.2692, 0.4903, 0.0056], ["In", 0.5072, 0.255, 0.0073], ["In", 0.7717, 0.972, 0.9963], ["In", 0.4798, 0.7666, 0.0101], ["In", 0.7357, 0.5375, 0.995], ["O", 0.0622, 0.0241, 0.4426], ["O", 0.5067, 0.0275, 0.8269], ["O", 0.8733, 0.2628, 0.5502], ["P", 0.4614, 0.8593, 0.4346], ["O", 0.8697, 0.9033, 0.4055], ["P", 0.5155, 0.0322, 0.5676], ["O", 0.0866, 0.5516, 0.9063], ["O", 0.1843, 0.5859, 0.4013], ["O", 0.3844, 0.8358, 0.9714], ["P", 0.8737, 0.3579, 0.9459], ["P", 0.0331, 0.5768, 0.5378], ["O", 0.3469, 0.2965, 0.5101], ["O", 0.9464, 0.5406, 0.8619], ["P", 0.4974, 0.2966, 0.711], ["O", 0.7952, 0.4736, 0.4533], ["P", 0.7888, 0.3296, 0.57], ["O", 0.0865, 0.0875, 0.9819], ["O", 0.776, 0.4679, 0.3896], ["O", 0.2731, 0.2329, 0.5844], ["O", 0.32, 0.4164, 0.394], ["O", 0.4271, 0.7062, 0.5024], ["O", 0.0401, 0.354, 0.883], ["O", 0.732, 0.4199, 0.5448], ["O", 0.4302, 0.7561, 0.5754], ["O", 0.9371, 0.4134, 0.8089], ["O", 0.6311, 0.5475, 0.5026], ["O", 0.6806, 0.2502, 0.5805], ["O", 0.6788, 0.125, 0.908], ["O", 0.6165, 0.9644, 0.5726], ["P", 0.6965, 0.1858, 0.9431], ["P", 0.0393, 0.9962, 0.9564], ["O", 0.3278, 0.3454, 0.6368], ["O", 0.7177, 0.8566, 0.9591], ["O", 0.7723, 0.6486, 0.9508], ["O", 0.3117, 0.1736, 0.8375], ["P", 0.4213, 0.474, 0.8839], ["P", 0.5983, 0.2207, 0.6104], ["O", 0.5292, 0.7527, 0.4397], ["O", 0.1238, 0.0829, 0.8532], ["O", 0.4865, 0.3881, 0.6786], ["Sc", 0.4148, 0.5844, 0.583], ["O", 0.4126, 0.4821, 0.4884], ["O", 0.253, 0.631, 0.6011], ["P", 0.2289, 0.2533, 0.6237], ["O", 0.5749, 0.5487, 0.5658], ["O", 0.421, 0.5892, 0.9634], ["P", 0.3412, 0.797, 0.4939], ["O", 0.8139, 0.1835, 0.6864], ["O", 0.5854, 0.2113, 0.96], ["O", 0.2348, 0.1533, 0.6453], ["O", 0.6732, 0.9318, 0.7947], ["O", 0.9876, 0.4412, 0.4251], ["O", 0.6497, 0.1766, 0.6428], ["O", 0.4445, 0.4214, 0.9229], ["Sc", 0.4499, 0.2744, 0.8494], ["O", 0.5055, 0.1832, 0.4653], ["O", 0.7659, 0.4323, 0.852], ["P", 0.7207, 0.2582, 0.6777], ["O", 0.1709, 0.8127, 0.6681], ["Sc", 0.6397, 0.5279, 0.8262], ["P", 0.4759, 0.4739, 0.9582], ["O", 0.0311, 0.4976, 0.5694], ["O", 0.9425, 0.9253, 0.9757], ["O", 0.5126, 0.3873, 0.74], ["O", 0.6289, 0.6917, 0.9923], ["P", 0.5131, 0.2273, 0.4287], ["O", 0.8546, 0.4051, 0.9817], ["O", 0.6141, 0.1701, 0.407], ["O", 0.5333, 0.9612, 0.4259], ["O", 0.7175, 0.3735, 0.6641], ["P", 0.8971, 0.3834, 0.4476], ["O", 0.1356, 0.3046, 0.5386], ["P", 0.312, 0.1411, 0.9147], ["P", 0.1701, 0.7145, 0.5875], ["O", 0.4953, 0.518, 0.7919], ["O", 0.1617, 0.1433, 0.4033], ["O", 0.6517, 0.3883, 0.7914], ["O", 0.5316, 0.4465, 0.8649], ["O", 0.5301, 0.3544, 0.4268], ["O", 0.4022, 0.2203, 0.7125], ["P", 0.4092, 0.9533, 0.8066], ["O", 0.7998, 0.5876, 0.8139], ["O", 0.8464, 0.1914, 0.8731], ["O", 0.8436, 0.3818, 0.6008], ["O", 0.6111, 0.876, 0.8565], ["O", 0.9273, 0.6317, 0.5276], ["O", 0.7593, 0.3023, 0.9328], ["P", 0.8583, 0.4828, 0.8289], ["O", 0.1197, 0.6876, 0.5524], ["O", 0.1097, 0.5262, 0.5101], ["Sc", 0.3689, 0.1307, 0.4961], ["O", 0.5601, 0.6753, 0.846], ["O", 0.5777, 0.729, 0.9304], ["O", 0.2679, 0.0736, 0.4577], ["Sc", 0.0386, 0.1794, 0.8903], ["P", 0.6762, 0.7339, 0.9554], ["O", 0.4291, 0.8116, 0.8814], ["P", 0.2717, 0.5052, 0.4207], ["P", 0.6189, 0.4822, 0.5355], ["P", 0.2511, 0.0718, 0.8507], ["O", 0.7156, 0.0483, 0.8487], ["O", 0.0768, 0.1576, 0.5773], ["O", 0.2365, 0.1114, 0.5322], ["O", 0.4809, 0.0802, 0.5334], ["P", 0.5089, 0.7871, 0.8521], ["O", 0.294, 0.9666, 0.8287], ["O", 0.3905, 0.5944, 0.8909], ["O", 0.6159, 0.2404, 0.705], ["O", 0.4119, 0.2043, 0.9005], ["O", 0.2306, 0.7687, 0.4798], ["O", 0.2166, 0.4454, 0.45], ["O", 0.3341, 0.3967, 0.8682], ["P", 0.1377, 0.6063, 0.9408], ["O", 0.7968, 0.6577, 0.4212], ["O", 0.4462, 0.8286, 0.8173], ["O", 0.9684, 0.2713, 0.9475], ["O", 0.4484, 0.5168, 0.6298], ["O", 0.4565, 0.3061, 0.7984], ["O", 0.8454, 0.2794, 0.4303], ["O", 0.1271, 0.3312, 0.621], ["O", 0.4114, 0.3937, 0.9849], ["Sc", 0.0116, 0.3336, 0.5822], ["O", 0.7767, 0.119, 0.9653], ["P", 0.4057, 0.4056, 0.5192], ["O", 0.4074, 0.8915, 0.4714], ["P", 0.1547, 0.1157, 0.4433], ["O", 0.9462, 0.3628, 0.4827], ["P", 0.997, 0.4698, 0.8902], ["O", 0.3373, 0.0911, 0.9502], ["O", 0.2339, 0.8361, 0.5835], ["P", 0.1775, 0.1925, 0.5561], ["O", 0.2956, 0.0344, 0.888], ["O", 0.5284, 0.3314, 0.616], ["O", 0.357, 0.4645, 0.5511], ["O", 0.1376, 0.9132, 0.9521], ["O", 0.4083, 0.1875, 0.4081], ["O", 0.9948, 0.0484, 0.9234], ["O", 0.3342, 0.8758, 0.5287], ["O", 0.5104, 0.1377, 0.5952], ["O", 0.3997, 0.967, 0.5825], ["O", 0.3781, 0.578, 0.4274], ["Sc", 0.3992, 0.7258, 0.926], ["P", 0.746, 0.5402, 0.4209], ["O", 0.6297, 0.2373, 0.8563], ["O", 0.0719, 0.7478, 0.6126], ["O", 0.1233, 0.2227, 0.463], ["O", 0.0373, 0.6573, 0.9603], ["P", 0.5282, 0.3988, 0.7815], ["P", 0.3555, 0.8539, 0.5677], ["O", 0.365, 0.849, 0.4081], ["P", 0.4445, 0.3969, 0.6413], ["Sc", 0.5084, 0.6035, 0.4676], ["P", 0.0635, 0.821, 0.6498], ["O", 0.2256, 0.6914, 0.9311], ["O", 0.1949, 0.1978, 0.9135], ["O", 0.6013, 0.4661, 0.964], ["O", 0.3971, 0.9759, 0.7703], ["P", 0.7233, 0.1652, 0.8693], ["O", 0.5358, 0.3761, 0.5297], ["O", 0.9001, 0.4557, 0.9202], ["O", 0.1824, 0.5024, 0.9602], ["P", 0.6333, 0.9696, 0.8279], ["Sc", 0.1184, 0.3716, 0.4889], ["O", 0.6163, 0.551, 0.4248]]}, "structure_after_r2scan": {"lattice_angstrom": [[11.81, 0.0, 0.0], [0.0, 11.81, 0.0], [0.0, 0.0, 38.682]], "sites_fractional": [["In", 0.9905, 0.0108, 0.3913], ["In", 0.2616, 0.2524, 0.3767], ["In", 0.0145, 0.5097, 0.3796], ["In", 0.2587, 0.7433, 0.3859], ["In", 0.507, 0.0267, 0.3806], ["In", 0.7343, 0.2739, 0.3851], ["In", 0.4847, 0.4823, 0.3888], ["In", 0.7816, 0.7756, 0.3817], ["P", 0.1254, 0.375, 0.3409], ["P", 0.3746, 0.119, 0.3373], ["P", 0.1249, 0.8764, 0.3505], ["P", 0.3847, 0.6242, 0.3445], ["P", 0.6102, 0.3788, 0.3413], ["P", 0.8702, 0.1376, 0.3484], ["P", 0.6278, 0.8792, 0.3461], ["P", 0.8839, 0.63, 0.3424], ["In", 0.9953, 0.2474, 0.3063], ["In", 0.2417, 0.9895, 0.306], ["In", 0.0083, 0.7575, 0.3066], ["In", 0.2548, 0.5045, 0.306], ["In", 0.4994, 0.2493, 0.3032], ["In", 0.7545, 0.0053, 0.3081], ["In", 0.5045, 0.7538, 0.3067], ["In", 0.7499, 0.5009, 0.3069], ["P", 0.125, 0.125, 0.2671], ["P", 0.375, 0.375, 0.2671], ["P", 0.125, 0.625, 0.2671], ["P", 0.375, 0.875, 0.2671], ["P", 0.625, 0.125, 0.2671], ["P", 0.875, 0.375, 0.2671], ["P", 0.625, 0.625, 0.2671], ["P", 0.875, 0.875, 0.2671], ["In", 0.0, 0.0, 0.229], ["In", 0.25, 0.25, 0.229], ["In", 0.0, 0.5, 0.229], ["In", 0.25, 0.75, 0.229], ["In", 0.5, 0.0, 0.229], ["In", 0.75, 0.25, 0.229], ["In", 0.5, 0.5, 0.229], ["In", 0.75, 0.75, 0.229], ["P", 0.125, 0.375, 0.1908], ["P", 0.375, 0.125, 0.1908], ["P", 0.125, 0.875, 0.1908], ["P", 0.375, 0.625, 0.1908], ["P", 0.625, 0.375, 0.1908], ["P", 0.875, 0.125, 0.1908], ["P", 0.625, 0.875, 0.1908], ["P", 0.875, 0.625, 0.1908], ["In", 0.0, 0.25, 0.1527], ["In", 0.25, 0.0, 0.1527], ["In", 0.0, 0.75, 0.1527], ["In", 0.25, 0.5, 0.1527], ["In", 0.5, 0.25, 0.1527], ["In", 0.75, 0.0, 0.1527], ["In", 0.5, 0.75, 0.1527], ["In", 0.75, 0.5, 0.1527], ["P", 0.125, 0.125, 0.1145], ["P", 0.375, 0.375, 0.1145], ["P", 0.125, 0.625, 0.1145], ["P", 0.375, 0.875, 0.1145], ["P", 0.625, 0.125, 0.1145], ["P", 0.875, 0.375, 0.1145], ["P", 0.625, 0.625, 0.1145], ["P", 0.875, 0.875, 0.1145], ["In", 0.0052, 0.9966, 0.0747], ["In", 0.2515, 0.2444, 0.075], ["In", 0.996, 0.503, 0.0741], ["In", 0.2454, 0.7522, 0.0779], ["In", 0.4934, 0.0101, 0.0766], ["In", 0.7533, 0.2469, 0.0764], ["In", 0.5043, 0.496, 0.0776], ["In", 0.747, 0.7537, 0.0754], ["P", 0.1213, 0.3665, 0.0359], ["P", 0.3652, 0.1133, 0.0336], ["P", 0.1415, 0.8763, 0.0356], ["P", 0.3681, 0.6201, 0.0428], ["P", 0.6375, 0.3831, 0.0397], ["P", 0.8665, 0.1117, 0.0378], ["P", 0.6205, 0.8883, 0.0397], ["P", 0.8727, 0.634, 0.0352], ["In", 0.0017, 0.2257, 0.0007], ["In", 0.2689, 0.9568, 0.9829], ["In", 0.0048, 0.7618, 0.9982], ["In", 0.2632, 0.489, 0.0027], ["In", 0.5011, 0.2544, 0.0086], ["In", 0.7644, 0.9646, 0.9941], ["In", 0.4758, 0.7644, 0.0082], ["In", 0.7291, 0.5287, 0.9946], ["O", 0.0366, 0.0469, 0.4426], ["O", 0.481, 0.0044, 0.8269], ["O", 0.8121, 0.2625, 0.5438], ["P", 0.4618, 0.8627, 0.4372], ["O", 0.8744, 0.895, 0.4021], ["P", 0.4631, 0.9994, 0.5623], ["O", 0.0749, 0.5439, 0.9032], ["O", 0.172, 0.5864, 0.4023], ["O", 0.3792, 0.8255, 0.9682], ["P", 0.8653, 0.3484, 0.9448], ["P", 0.9708, 0.555, 0.5409], ["O", 0.3275, 0.293, 0.5088], ["O", 0.9293, 0.528, 0.86], ["P", 0.4464, 0.2704, 0.7103], ["O", 0.7807, 0.4733, 0.4546], ["P", 0.7396, 0.3084, 0.5718], ["O", 0.0786, 0.0802, 0.9804], ["O", 0.7582, 0.4718, 0.3908], ["O", 0.2291, 0.1971, 0.5818], ["O", 0.3064, 0.4155, 0.4006], ["O", 0.3749, 0.6922, 0.4954], ["O", 0.027, 0.3446, 0.8806], ["O", 0.6864, 0.4273, 0.561], ["O", 0.3609, 0.7342, 0.5664], ["O", 0.92, 0.4012, 0.807], ["O", 0.6019, 0.5566, 0.5135], ["O", 0.6275, 0.2287, 0.5775], ["O", 0.6511, 0.129, 0.9073], ["O", 0.5537, 0.9202, 0.5691], ["P", 0.6836, 0.1813, 0.9425], ["P", 0.031, 0.9874, 0.9558], ["O", 0.2788, 0.2721, 0.6402], ["O", 0.7115, 0.8455, 0.9575], ["O", 0.7659, 0.6368, 0.9498], ["O", 0.2942, 0.1564, 0.8357], ["P", 0.4121, 0.4596, 0.8825], ["P", 0.5452, 0.1899, 0.6066], ["O", 0.5288, 0.7579, 0.445], ["O", 0.106, 0.0694, 0.8531], ["O", 0.4284, 0.3568, 0.6768], ["Sc", 0.3513, 0.5686, 0.5832], ["O", 0.4174, 0.4631, 0.4828], ["O", 0.1887, 0.6176, 0.5968], ["P", 0.1748, 0.2028, 0.6205], ["O", 0.5194, 0.5478, 0.574], ["O", 0.4111, 0.5792, 0.9605], ["P", 0.3009, 0.7889, 0.4838], ["O", 0.756, 0.1529, 0.685], ["O", 0.5774, 0.2081, 0.9618], ["O", 0.1646, 0.093, 0.637], ["O", 0.6617, 0.978, 0.7897], ["O", 0.9729, 0.4408, 0.4264], ["O", 0.6007, 0.1427, 0.6381], ["O", 0.44, 0.4093, 0.9211], ["Sc", 0.4311, 0.2579, 0.8477], ["O", 0.4926, 0.1883, 0.4651], ["O", 0.7517, 0.4143, 0.85], ["P", 0.6611, 0.2225, 0.6745], ["O", 0.224, 0.8054, 0.6526], ["Sc", 0.6191, 0.5042, 0.8224], ["P", 0.4684, 0.4643, 0.9565], ["O", 0.9699, 0.467, 0.5699], ["O", 0.9347, 0.9179, 0.9754], ["O", 0.4933, 0.3609, 0.7362], ["O", 0.6216, 0.6826, 0.991], ["P", 0.5048, 0.2275, 0.4281], ["O", 0.8499, 0.3959, 0.9806], ["O", 0.6026, 0.1644, 0.4065], ["O", 0.5315, 0.9675, 0.4311], ["O", 0.6557, 0.3395, 0.662], ["P", 0.8815, 0.3819, 0.4484], ["O", 0.1079, 0.2978, 0.5372], ["P", 0.2993, 0.1279, 0.9131], ["P", 0.1039, 0.7073, 0.5891], ["O", 0.4754, 0.4952, 0.7876], ["O", 0.1452, 0.1475, 0.4004], ["O", 0.6343, 0.3697, 0.7866], ["O", 0.5188, 0.4277, 0.8618], ["O", 0.5348, 0.3521, 0.4241], ["O", 0.3445, 0.2091, 0.7186], ["P", 0.3835, 0.9365, 0.8049], ["O", 0.7825, 0.5722, 0.8127], ["O", 0.823, 0.1714, 0.8708], ["O", 0.8059, 0.3195, 0.6044], ["O", 0.6073, 0.8428, 0.8398], ["O", 0.8613, 0.5885, 0.5264], ["O", 0.7498, 0.2957, 0.9319], ["P", 0.844, 0.4707, 0.8284], ["O", 0.018, 0.6764, 0.5615], ["O", 0.0674, 0.5284, 0.5159], ["Sc", 0.3474, 0.1306, 0.4918], ["O", 0.5362, 0.6505, 0.8381], ["O", 0.573, 0.7167, 0.9287], ["O", 0.2492, 0.0721, 0.4533], ["Sc", 0.0264, 0.1679, 0.8903], ["P", 0.6703, 0.7228, 0.9541], ["O", 0.4354, 0.7993, 0.8769], ["P", 0.2595, 0.5126, 0.4242], ["P", 0.58, 0.4873, 0.5453], ["P", 0.2328, 0.0564, 0.8499], ["O", 0.6798, 0.0218, 0.8547], ["O", 0.0324, 0.1346, 0.5657], ["O", 0.2047, 0.1068, 0.524], ["O", 0.4452, 0.0546, 0.5279], ["P", 0.4965, 0.7669, 0.8444], ["O", 0.2706, 0.9489, 0.8279], ["O", 0.3874, 0.5817, 0.8884], ["O", 0.5506, 0.1971, 0.6991], ["O", 0.3987, 0.1903, 0.8981], ["O", 0.2098, 0.7712, 0.4585], ["O", 0.2027, 0.4704, 0.456], ["O", 0.3215, 0.3844, 0.8676], ["P", 0.1297, 0.6021, 0.9374], ["O", 0.7848, 0.659, 0.4228], ["O", 0.4186, 0.8085, 0.8126], ["O", 0.9595, 0.2612, 0.945], ["O", 0.3606, 0.4676, 0.6264], ["O", 0.4402, 0.2843, 0.7957], ["O", 0.8294, 0.2799, 0.4303], ["O", 0.0798, 0.2886, 0.6181], ["O", 0.4032, 0.3862, 0.9835], ["Sc", 0.9651, 0.2992, 0.5787], ["O", 0.7661, 0.1081, 0.9617], ["P", 0.3868, 0.4033, 0.5157], ["O", 0.3851, 0.8879, 0.4707], ["P", 0.1384, 0.1269, 0.441], ["O", 0.9309, 0.3568, 0.4832], ["P", 0.9851, 0.46, 0.8887], ["O", 0.3262, 0.0796, 0.9485], ["O", 0.1673, 0.8211, 0.5754], ["P", 0.1413, 0.1768, 0.5498], ["O", 0.2805, 0.0206, 0.8869], ["O", 0.471, 0.2968, 0.6143], ["O", 0.3196, 0.4747, 0.5416], ["O", 0.128, 0.903, 0.9514], ["O", 0.3971, 0.1932, 0.4085], ["O", 0.9851, 0.0372, 0.9226], ["O", 0.2594, 0.8491, 0.5193], ["O", 0.4617, 0.1046, 0.5904], ["O", 0.3363, 0.9461, 0.5722], ["O", 0.3659, 0.589, 0.4279], ["Sc", 0.397, 0.7156, 0.9228], ["P", 0.7321, 0.5425, 0.4227], ["O", 0.6105, 0.2174, 0.8508], ["O", 0.0409, 0.7549, 0.6213], ["O", 0.1254, 0.2401, 0.4594], ["O", 0.0309, 0.6573, 0.9563], ["P", 0.509, 0.3756, 0.7776], ["P", 0.2875, 0.8327, 0.5586], ["O", 0.383, 0.8529, 0.4052], ["P", 0.3801, 0.3519, 0.6401], ["Sc", 0.5005, 0.6063, 0.4712], ["P", 0.1019, 0.8195, 0.6565], ["O", 0.2197, 0.6826, 0.9261], ["O", 0.1831, 0.1866, 0.9119], ["O", 0.5933, 0.4584, 0.9628], ["O", 0.3709, 0.9653, 0.769], ["P", 0.6995, 0.1484, 0.8681], ["O", 0.5057, 0.3779, 0.5348], ["O", 0.8901, 0.4464, 0.9187], ["O", 0.1721, 0.499, 0.9577], ["P", 0.614, 0.9659, 0.8237], ["Sc", 0.1005, 0.3809, 0.4903], ["O", 0.6026, 0.5547, 0.4276]]}, "definitions": "The barrier for holes is the channel's valence edge less the insulator's, and that for electrons is the insulator's conduction edge less the channel's. By our own rule, the glass's valence edge passes over one filled level for every 20 anions, which in oxides usually puts it 0.2 to 0.7 eV under the highest, and with nitrogen can put it further. Its conduction edge passes over up to as many empty levels that are spread over fewer than ten atoms.", "run_times": ["r²SCAN and HSE06 on the channel's crystal in our DFT code (8 atoms): 28 s on 16 vCPUs (AMD EPYC).", "melt, quench and vibrations of the glass with PET-MAD, 6 runs (112 atoms): 2,142 to 3,061 s each on 4 vCPUs (AMD EPYC).", "r²SCAN relaxation of the glass in our DFT code, 5 runs (112 atoms): 196 to 743 s each on 16 vCPUs (AMD EPYC, Intel Xeon).", "levels of the glass in our DFT code, once with HSE06 and twice with dielectric-dependent PBE0, 5 runs (112 atoms): 290 to 446 s each on 16 vCPUs (AMD EPYC, Intel Xeon).", "r²SCAN relaxation of the glass in our DFT code, with no result: 1,686 s on 16 vCPUs (Intel Xeon).", "melt and quench of the insulator on the channel with PET-MAD, 10 runs (252 atoms): 598 to 1,652 s each on 16 vCPUs (AMD EPYC, Intel Xeon).", "r²SCAN relaxation of the stack in our DFT code, 10 runs (252 atoms): 284 to 575 s each on 16 vCPUs (AMD EPYC, Intel Xeon)."]}